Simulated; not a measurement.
{"formula": "Y4Ni3Ga", "space_group": "Pmm2", "property": "orbital make-up of the electronic states", "method": {"name": "r²SCAN, with Löwdin's projections of the states", "program": "our DFT code", "known_error": "In our tests on 61 crystals, our DFT code and VASP agreed within 0.05 eV on a centre and 1 point on a share nine times in ten, but another choice of orbitals often changes a share by 10 to 60% of itself, and typically moves a centre by 0.1 eV, or by 0.3 for an early metal's d and 0.7 for a metal's p."}, "notes": ["Our DFT code projects the states on free atoms' orbitals, made orthogonal by Löwdin's method, and our own script averages over energy, so counts and shares are approximate.", "A shell's centre is the mean energy of the middle 80% of its filled states, over all its element's atoms, and its marks are the means around their 10% and 90% points. Its count includes its share of the bonds, so a formally empty shell has one too.", "Energies are from the Fermi level, and states are counted down to −12 eV, or −17 for Y 4d, Ga 4s and Ga 4p. A shell may have gaps between its marks, so its centre is a mean and needn't be a level. Weight in a distant band can pull a mark far out, and the centre too.", "Densities of states are of both spins, and are converged to about 5%, except beside narrow peaks and in dips. Those at the Fermi level are averaged over about 0.1 eV, so beside a steep edge they take in its tail.", "The rest of the states lies in shells that aren't named, such as most elements' outer s, or in no orbital, as between the atoms. Most metals' empty p shells aren't projected on, so their neighbours' counts and shares take in part of that weight.", "The d shell of Y is wide enough to take in part of the neighbours' states, so its weight in the filled states and at the Fermi level can be too high."], "structure": {"cell": {"a": 3.779, "b": 4.278, "c": 10.361}, "sites": [["Y", "1a", 0, 0, 0], ["Y", "1b", 0, 0.5, 0.2946], ["Y", "1c", 0.5, 0, 0.5067], ["Y", "1d", 0.5, 0.5, 0.7727], ["Ni", "1a", 0, 0, 0.7067], ["Ni", "1b", 0, 0.5, 0.5738], ["Ni", "1c", 0.5, 0, 0.213], ["Ga", "1d", 0.5, 0.5, 0.0744]], "relaxed_in": "r²SCAN", "starting_structure": "a calculated one from the Alexandria database"}, "values": {"filled_shells": {"Y 4d": {"electrons_per_atom": 2.1, "centre_eV": -1.89, "lower_mark_eV": -4.1, "upper_mark_eV": -0.3}, "Ni 3d": {"electrons_per_atom": 8.9, "centre_eV": -1.82, "lower_mark_eV": -2.6, "upper_mark_eV": -1.0}, "Ga 4s": {"electrons_per_atom": 1.2, "centre_eV": -6.58, "lower_mark_eV": -7.6, "upper_mark_eV": -3.3}, "Ga 4p": {"electrons_per_atom": 2.5, "centre_eV": -2.04, "lower_mark_eV": -3.9, "upper_mark_eV": -0.4}}, "states_at_the_fermi_level_per_eV_per_atom": 0.62, "mean_states_per_eV_per_atom_in_ranges_from_the_fermi_level": {"−1.5 to 0 eV": 1.14, "−0.3 to 0 eV": 0.66, "0 to 0.3 eV": 0.82, "0 to 1.5 eV": 0.9}, "shares_at_the_fermi_level_percent": {"Y 4d": 55, "Ni 3d": 18, "Ga 4p": 11, "the rest": 16}, "states_at_the_fermi_level_per_eV_per_atom_of_its_element": {"Y 4d": 0.69, "Ni 3d": 0.29, "Ga 4s": 0.021, "Ga 4p": 0.53}}, "ground_state": {"method": "r²SCAN", "program": "our DFT code", "energy_above_hull_meV_per_atom": 28, "magnetic_order": "none"}, "notes_on_the_results": {"notes": ["Within 1.5 eV of the Fermi level the density of states, per eV and atom and averaged over about 0.1 eV, is highest (2.20) at −1.25 eV. It stays above half of that from −2.73 to −0.98 eV, which reaches beyond those 1.5 eV. Within 1.5 eV of the Fermi level it is lowest (0.62) at the Fermi level."]}, "run_times": {"this_property": ["Our DFT code, r²SCAN single point with density of states (8 atoms, 288 k-points, 1,785-point k-mesh for the density of states): 40 s on 16 vCPUs (AMD EPYC)."]}}